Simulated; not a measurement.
{"formula": "SrPt3Al2", "space_group": "P6/mmm", "property": "Seebeck coefficient against doping and temperature", "of": {"carriers": "electrons"}, "method": {"name": "Boltzmann equation at a constant relaxation time, on r²SCAN's bands with spin–orbit coupling", "program": "The DFT code and BoltzTraP2 26.3.1", "known_error": "In our tests on six undoped semimetals at 300 K, it had the wrong sign in four, and missed the measured coefficients by 9 to 177 μV/K. In later tests with the DFT code on ScAs and WSi₂, whose bands overlap by over 1 eV, it had the right signs, and missed their small coefficients by up to 7 μV/K. Our only test on a doped crystal whose bands overlap by over 0.1 eV in r²SCAN was Cu₃SbSe₄, which is really a semiconductor, and there it missed measured coefficients by up to 340 μV/K."}, "notes": ["Each mass is that of one parabolic band with as many electrons and the same conductivity or Seebeck coefficient. Those are of the electrons alone, and count the undoped crystal's own among them.", "The values without an axis are for grains of all orientations side by side.", "While one sign of carrier conducts, the coefficient depends on how the relaxation time changes with energy, and not on its length. The second set of values has scattering in proportion to the density of states, which in doped crystals missed measurements by more, nearly always falling short, and sometimes had the wrong sign. Among undoped semimetals it had the measured sign in CoSi, NbP, NbAs, TaAs and ScAs, but on r²SCAN's bands not in Fe₂VAl.", "Doping only moves the Fermi level in the static crystal's bands, which is crude at 10²¹ per cm³. Phonon drag and polarons are left out, and whether the crystal can be so doped or so heated isn't calculated."], "caution": "Some of these results are doubtful; see the notes after them.", "structure": {"cell": {"a": 5.69, "c": 3.902}, "sites": [["Sr", "1a", 0, 0, 0], ["Pt", "3g", 0.5, 0, 0.5], ["Al", "2c", "1/3", "2/3", 0]], "relaxed_in": "r²SCAN", "starting_structure": "a measured one from the Crystallography Open Database"}, "values": {"seebeck_coefficient_microvolt_per_K": null}, "ground_state": {"method": "r²SCAN", "program": "dft", "energy_above_hull_meV_per_atom": 0, "magnetic_order": "none"}, "notes_on_the_results": {"notes": ["The interpolation puts a band edge 73 meV beyond every calculated level, which is more than our check allows. So the figures are only a guide, and aren't counted as this crystal's values.", "The undoped crystal's own electrons and holes change the coefficient by 10 μV/K or more up to 10²¹ per cm³ at 300 K, up to 10²¹ at 600 K and up to 10²¹ at 900 K, and the second set's often at heavier doping and lower temperature too. Those values hang on the overlap, and on giving electrons and holes the same relaxation time. HSE06 gives these bands no gap.", "The bands have an overlap of 2.88 eV, against an overlap of 3.04 eV without spin–orbit coupling. A narrow gap or an overlap can change much with the method, and these results with it.", "Within 0.3 eV of their bottom, the conduction bands have minima at a point near k = (0.21, 0, 0.5) (6 valleys) and at a point near k = (0.33, 0.33, 0.42) (4 valleys, 0.09 eV higher). Here k is in the reciprocal axes of the conventional cell. Valleys with a barrier of under 15 meV between them count as one.", "BoltzTraP2 interpolated the bands from 789 k-points that symmetry leaves distinct, and misses further points in and around the overlap by about 6 meV.", "If the real crystal has a gap, even HSE06 may leave it too narrow or closed, since the structure was relaxed without one, which can move the bonds that set it.", "The undoped values hang on the overlap, and the coefficient above all on the assumption that electrons and holes have the same relaxation time.", "The highest power factor is sought among the dopings of 10¹⁷ to 10²¹ per cm³ that give the coefficient the carriers' own sign, and leave the Fermi level within 0.5 eV of the overlap. At 300, 600 and 900 K it is still rising at one of those limits. At 300, 600 and 900 K its coefficient is under 100 μV/K in size, so the carriers' own conduction of heat would leave a poor thermoelectric."]}, "run_times": {"this_property": ["r²SCAN+SOC single point with band energies, 4 runs (6 atoms, 704 k-points): from 14 s (bands at 48 k-points) to 28 s (bands at 264 k-points) on 16 vCPUs (AMD EPYC), summing to 88 s.", "BoltzTraP2, band interpolation and Boltzmann transport (6 atoms, 10 bands, 789 irreducible k-points): 44 s on 4 vCPUs (Intel Xeon).", "BoltzTraP2, band interpolation and search for valleys (6 atoms, 10 bands, 789 irreducible k-points): 38 s on 4 vCPUs (AMD EPYC).", "Together these used 29 vCPU-minutes."]}}